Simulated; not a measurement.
{"property": "binding energies and charge levels of a defect pair", "host": "In₀.₅Ga₀.₅As, with In and Ga in alternate (001) planes (the real alloy is mostly random)", "formula": "InGaAs2", "space_group": "P-4m2", "defect": "Si on a site of Ga next to Zn on a site of Ga", "symbol": "Si_Ga–Zn_Ga", "method": "The defects' values and the gaps are calculated by DFT, and not measured. The main ones are the hybrid HSE06's, with r²SCAN's beside them where those were obtained. The program is the DFT code, a plane-wave PAW code, at 420 eV, with one mean-value k-point in each supercell. In every functional the cell is held at r²SCAN's lattice, and the host's sites and the distances between them are r²SCAN's. At each charge r²SCAN relaxed many starts in the small cell (sites, bonds made or broken, spins and random moves), and the best of those in the main cell. HSE06 then relaxed the best few at the charges that might be stable, with further starts where a carrier might settle on one atom. In the main cell the lowest states' energies add r²SCAN's change from that k-point to a 2×2×2 mesh. Charged cells have Kumagai and Oba's correction (Phys. Rev. B 89, 195205), by our own code, with the static permittivity. Band edges are the perfect crystal's in the same functional, a hybrid's from a coarse mesh plus r²SCAN's change to a fine one, and they aren't shifted to the measured gap. As a check of the size, r²SCAN's lowest structures were relaxed again in the large cell. There is no spin–orbit coupling, dispersion term or vibrational energy. Each run's spin is collinear and fixed. Open shells with no net spin were tried only on dangling bonds in a covalent crystal, or where some moments had turned over by themselves. Holes on separate anions were mostly tried only with parallel spins, so their net spin is undecided.", "known_error": "Against 60 measured levels of pairs, most of them in Si and none a deep one in an oxide, this method's HSE06 missed by 0.09 eV on average and by at most 0.42, so close levels or spins may be in the wrong order, and 14 of the 60 came out metastable or at or beyond a band's edge. Against 18 measured binding energies HSE06 missed by 0.21 eV on average and by at most 0.74, nearly always binding too strongly. Other functionals' values weren't checked against measurements. Levels in wide-gap oxides and nitrides are probably less sure, since they move with the share of exact exchange. The large cell moved about 95% of r²SCAN's levels and bindings by 0.09 eV or less, though it tends to move a layered host's further. Searching 61 defects again, with three times the random moves, found a lower state in HSE06 for 5 of them, by 0.2 to 0.5 eV, and at 7 of 183 stable charges.", "definitions": "The two parts are nearest neighbours of their kinds of site, and an interstitial lies beside its partner or on an atom beside it. A binding energy is the separate parts' energy less the pair's, so it's positive where they attract. At a fixed charge the parts share it in the cheapest way that their counted states allow, which may leave a hole (h⁺) or an electron (e⁻) to the crystal. At a given Fermi level each has its own stable charge, and electrons come and go at that level. A neutral defect is the lowest of its neutral state and its charged ones with their carriers given to the crystal, at the band's edge or self-trapped. Each charge has the lowest sites, shape and spin that were found for it, so a level may join states on unlike sites. Levels are thermodynamic. Stable charges, structures and unlabelled values are HSE06's. A level at or just beyond an edge is of a localised state, and may lie inside the real gap, above all where HSE06's is too narrow. Another functional's values are for the same charges, from its own valence band, and may lie outside its own gap. They're left out where no such state was obtained in it, or its lowest isn't counted. A state isn't counted if a carrier has over 30% of its weight spread on the far half of the atoms, so shallow, hydrogen-like levels are missing, and such a donor or acceptor shows as charged across the gap. Nor is one in which the host breaks down at an extreme charge, by joining its anions with more holes than the parts bring or by further atoms leaving their sites, though most that have a milder charge's shape do count, as do most pairs with v_O at +2. Such states weren't searched in full. A state's energy is its cell's less the perfect cell's, with its electrons exchanged at the valence band's top and no reservoir for its atoms. Its nearest atoms are in Å from its middle. An atom's moment is the spin in its share of the cell, which can be a neighbour's dangling bond's. A small v is a vacancy.", "notes_with_values_in_HSE06_unless_they_name_another_method": [], "band_gap_eV": {"HSE06": 0.63, "r2SCAN": 0.29}, "binding_energies": {"at_fixed_charge": [{"reaction": "Si_Ga(+1) + Zn_Ga(-1) → Si_Ga–Zn_Ga(0)", "binding_eV": {"HSE06": 0.3, "r2SCAN": 0.29, "r2SCAN_in_the_large_cell": 0.28}}], "by_fermi_level_in_HSE06": [{"fermi_level": "the valence band's top", "reaction": "Si_Ga(+1) + Zn_Ga(-1) → Si_Ga–Zn_Ga(0)", "binding_eV": {"HSE06": 0.3}}, {"fermi_level": "mid-gap", "reaction": "Si_Ga(+1) + Zn_Ga(-1) → Si_Ga–Zn_Ga(0)", "binding_eV": {"HSE06": 0.3}}, {"fermi_level": "the conduction band's bottom", "reaction": "Si_Ga(+1) + Zn_Ga(-1) → Si_Ga–Zn_Ga(0)", "binding_eV": {"HSE06": 0.3}}], "between_neutral_defects_in_HSE06": {"binding_eV": {"HSE06": 0.93}, "with_their_carriers_in_the_crystal": ["Si_Ga(+1)", "Zn_Ga(-1)"]}, "further_apart_in_r2SCAN": {"charge": 0, "about": "Some pairings beyond nearest neighbours, on the nearest pair's kinds of site, each relaxed once at its spin, with no search. A negative energy means that it's bound more strongly.", "pairings": [{"sites_apart_Å": 5.87, "energy_above_the_nearest_pair_eV": {"r2SCAN": 0.09}}, {"sites_apart_Å": 5.92, "energy_above_the_nearest_pair_eV": {"r2SCAN": 0.11}}]}}, "stable_charges_in_HSE06": [0], "charge_transition_levels": [], "parts_alone": {"Si_Ga": {"stable_charges_in_HSE06": [1], "charge_transition_levels": []}, "Zn_Ga": {"stable_charges_in_HSE06": [-1], "charge_transition_levels": []}}, "states": [{"method": "HSE06, with r²SCAN's change to the finer mesh in its energy", "charge": 0, "stable_for_fermi_levels_eV": [0.0, 0.63], "net_spin_μB": 0, "structure": "One Si lies on a 4-fold site of Ga, with 4 As at 2.37 to 2.41 Å. One Zn lies on a 4-fold site of Ga, with 4 As at 2.47 to 2.54 Å. Those two atoms are 4.16 Å apart.", "energy_eV": {"HSE06": 3612.703}, "of_which_Kumagai_Oba_correction_eV": 0, "nearest_atoms": ["Si -2.08 0.00 -0.03", "Zn 2.08 0.00 0.03", "As -0.08 0.01 -1.31", "As -4.10 0.00 -1.34", "As -2.06 -2.00 1.32", "As -2.06 2.00 1.32", "As 2.09 -2.09 1.35", "As 2.09 2.09 1.35", "As 4.14 0.01 -1.36"]}], "search": {"charges_tried": [-2, -1, 0, 1, 2], "r2SCAN_relaxations_in_the_small_cell": 186, "r2SCAN_relaxations_in_the_main_cell": 10, "HSE06_relaxations": 1}, "host_crystal": {"lattice": "relaxed in r²SCAN", "primitive_cell_Å": ["4.1527 0.0000 0.0000", "0.0000 4.1527 0.0000", "0.0000 0.0000 5.9236"], "atoms_Å": ["In 0.0000 0.0000 0.0000", "Ga 2.0764 2.0764 2.9618", "As 0.0000 2.0764 1.5987", "As 2.0764 0.0000 4.3249"], "static_permittivity_in_r2SCAN_xx_yy_zz": [13.7, 13.7, 13.3], "supercells": {"small": {"atoms": 64, "nearest_image_Å": 11.7}, "main": {"atoms": 216, "nearest_image_Å": 17.6, "matrix": [[3, -3, 0], [3, 3, 0], [0, 0, 3]], "k_point": [0.23, -0.23, -0.25]}, "large": {"atoms": 408, "nearest_image_Å": 24.2}}}, "run_times": ["search of many r²SCAN relaxations, four at a time, in the small cell, 9 runs (64 atoms): 925 to 2,488 s each on 16 vCPUs (AMD EPYC).", "r²SCAN relaxation, in the main cell, 13 runs: 7 to 20 s each on one H100.", "HSE06 band edges, in the primitive cell (4 atoms): 13 s on 32 vCPUs (AMD EPYC).", "r²SCAN band edges, in the primitive cell, 2 runs (4 atoms): 5 to 14 s each on 32 vCPUs (AMD EPYC).", "HSE06 relaxation, in the main cell, 2 runs: 20 to 21 s each on one H100.", "r²SCAN single point, in the main cell on 2×2×2 k-points, 6 runs: 12 to 13 s each on one H100.", "r²SCAN single point, in the main cell: 6 s on one H100.", "r²SCAN relaxation, in the large cell, 2 runs: 15 to 18 s each on one H100."]}